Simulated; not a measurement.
{"formula": "Mo2CoB2", "space_group": "Immm", "property": "relaxed structure and formation energy", "method": {"name": "r²SCAN", "program": "dft", "known_error": "On alloys and other crystals with few anions or none in our tests, it missed measured formation enthalpies by 0.05 eV per atom and volumes by 1.5% on average."}, "notes": ["A learned potential took the relaxation's first steps, and DFT finished it. No distortion of lower symmetry was looked for, except any that an order of spins or orbitals brings, so the crystal may be unstable against one.", "The hull is built from a list of measured and predicted phases of these elements, in the same method. Most of those were relaxed by a learned potential and then loosely by DFT, which in a few left the potential's cell as it was.", "In our tests the cohesive energies of 22 transition metals missed by 0.4 eV per atom on average, and a compound carries its elements' errors in proportion.", "The states at the Fermi level are averaged over about 0.1 eV.", "The formation energy is relative to bcc Mo, ferromagnetic fcc Co (lower in r²SCAN than its usual form) and α-rhombohedral B.", "r²SCAN puts the magnetic metals Cr, Fe and Co too low in energy beside many of their compounds, so one that has been made can seem unstable, most of all where that element is among its competing phases. In our tests, the formation energies of CoSb, Co₂P, Zr₂Co, HfCo₂, FeGe, FeSi and Cr₃Si lay about 0.1 to 0.2 eV per atom above measured ones, but those of Pt's alloys with Cr or Fe (CrPt₃, FePt, FePt₃ and Fe₃Pt) lay about as far below."], "values": {"formation_energy_eV_per_atom": -0.461, "energy_above_hull_meV_per_atom": 0, "cohesive_energy_eV_per_atom": 6.13, "band_gap_eV": 0.0, "states_at_fermi_level_per_eV_per_atom": 0.52, "unenhanced_sommerfeld_coefficient_mJ_per_K2_per_mol_of_atoms": 1.23, "density_g_per_cm3": 8.93, "volume_Å3_per_atom": 10.13, "magnetic_order": "none", "dimensions_of_bonding": 3, "is_polar": false, "nearest_neighbours_Å": {"B–B": 1.87, "Co–B": 2.07, "Mo–B": 2.32}, "neighbours": {"Mo": "6 B (4 at 2.32 and 2 at 2.50 Å), 4 Co (2 at 2.64 and 2 at 2.68 Å) and 7 Mo (1 at 2.84, 4 at 2.85 and 2 at 3.15 Å)", "Co": "4 B at 2.07 Å and 8 Mo (4 at 2.64 and 4 at 2.68 Å)", "B": "1 B at 1.87 Å, 2 Co at 2.07 Å and 6 Mo (4 at 2.32 and 2 at 2.50 Å)"}, "shortest_distances_of_other_pairs_Å": {"Co–Co": 3.15}, "lowest_mixture_of_other_formulas": [{"formula": "Mo3CoB3", "space_group": "Cmcm", "share_of_atoms": 0.7, "formation_energy_eV_per_atom": -0.485, "structure_is_from": "the Materials Project"}, {"formula": "MoCoB", "space_group": "Pnma", "share_of_atoms": 0.3, "formation_energy_eV_per_atom": -0.379, "structure_is_from": "the Materials Project"}], "energy_above_that_mixture_meV_per_atom": -8}, "structure": {"cell": {"a": 3.155, "b": 4.538, "c": 7.078}, "sites": [["Mo", "4i", 0, 0, 0.2994], ["Co", "2b", 0, 0.5, 0.5], ["B", "4g", 0, 0.2942, 0]], "relaxed_in": "r²SCAN", "before_relaxation": {"source": "a calculated one from the Materials Project", "space_group": "Immm", "cell": {"a": 3.155, "b": 4.543, "c": 7.08}, "sites": [["Mo", "4i", 0, 0, 0.2994], ["Co", "2b", 0, 0.5, 0.5], ["B", "4g", 0, 0.2946, 0]]}}, "notes_on_the_results": {"notes": ["Learned potentials relaxed some other structures of this formula and put them higher, and DFT didn't calculate them. The nearest is in space group P4/mbm, and is estimated to lie about 85 meV per atom higher.", "The relaxed crystal is itself among the listed phases, one from the Materials Project, and the Materials Project or the COD lists a sample in its space group.", "No lower state came from starting with parallel or opposed spins."]}, "run_times": {"relaxation_and_ground_state": ["r²SCAN single point, 10 runs: from 3 s (5 atoms, 720 k-points, light settings) to 65 s (5 atoms, 648 k-points, spin-polarised, light settings) on 4 vCPUs, summing to 2.9 min.", "r²SCAN single point, 3 runs (10 atoms, spin-polarised, light settings): from 9 s (360 k-points) to 25 s (384 k-points) on 16 vCPUs (AMD EPYC), summing to 46 s.", "r²SCAN relaxation, 2 runs (5 atoms, 768 k-points, spin-polarised, 6 steps): 56 to 90 s each on 16 vCPUs.", "r²SCAN single point with band energies (5 atoms, 864 k-points, bands at 677 k-points): 14 s on 4 vCPUs (AMD EPYC).", "Together these used 64 vCPU-minutes."]}}